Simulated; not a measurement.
{"step": "CoH(PF3)4* → Co(PF3)4* + H*", "covered_by": "Co*, 32 in the cell, or 20.5 a nm²", "face": "CoSi(100)", "about": "Part of a network of reactions for the thermal atomic layer deposition of CoSi on itself. The slab was cut from the crystal at rev-vdW-DF2's lattice (a = 4.419 Å), and is 7.5 Å thick, with its lowest 50% of atoms held and Co and Si outermost. In rev-vdW-DF2 it had the lowest surface energy, by only 1 to 3%, of 29 endings of 6 low-index faces that aren't polar, each in its smallest cell, at chemical potentials midway between those of the film's equilibria with its two neighbouring solids. In rev-vdW-DF2's tests of this slab with Cl, CO and an adatom, a finer k-mesh than the energies' moved an energy of adsorption by up to 0.008 eV (0.5%), a wider cell (where the site was the same) by 0.005 eV (0.3%), and more held layers by 0.01 eV (0.7%), where the percentages are of those energies' mean size. The clean slab has no moment in rev-vdW-DF2, but r²SCAN+rVV10 has a magnetic state that is 20 meV an atom lower, which isn't used.", "method": "Plane-wave PAW DFT in our DFT code. rev-vdW-DF2 made the structures and vibrations, from starts that learned potentials proposed, and r²SCAN+rVV10, optB88-vdW and RPBE are single points on those structures. optB88-vdW is close kin to rev-vdW-DF2, so their agreement shows little. RPBE has no dispersion, so it binds large fragments too weakly, to the slab and to each other. A star marks what is adsorbed. Energies are electronic, with no zero-point energy unless they say so. PET-MAD ran with D3 dispersion. The slab is Co64Si64, with its lowest 64 atoms held, in a cell of 1.56 nm² by 30 Å, with a dipole correction. Its k-mesh is 2×2 shifted for structures and 2×2 shifted for energies, which are extrapolated from a Gaussian smearing of 0.2 eV. Each energy had a search for lower electronic states. rev-vdW-DF2's also tested for a magnet, and the other methods have spin only where it found one. In a bond or a structure the slab's atoms are marked (s) and the layer's (l), and z is from the slab's highest atom under the layer alone. Atoms count as bonded within 1.22 times the sum of their covalent radii plus 0.1 Å, and hollows of different stacking aren't told apart. Wavenumbers are with the slab held still, so by the reduced mass the stretch of a bond to one of its atoms is too low, by up to about half where that atom is much the lighter. The layer is held still too, so the stretch of a heavy atom's bond to one of its light atoms can be several times too low. The layer serves as the surface. Its atoms stay near their places in the lowest arrangement found in which all touch the slab, and none of the slab's moves by over about 1.8 Å. Each energy is taken against that layer alone. Whatever the equation names is added to the whole layer. Whether such a layer would form, or last at a process's temperature, isn't tested here. Each reactant and product is at its lowest found, in a cell of its own with the whole layer. But CoH(PF3)4* was sought by landing the free molecule, so a lower form may lie behind a barrier. A path may pass through such a form, and the values still count from the given one.", "the_layer_alone_in_rev-vdW-DF2": {"copies_by_their_bonds": {"Co to 1 Co and 1 Si": 16, "Co to 2 Co and 3 Si": 8, "Co to 3 Co and 2 Si": 8}, "contacts_of_bonding_length_between_copies": {"Co–Co": 96}}, "search": "The learned potential PET-MAD began 18 scans and 40 guesses with the bonds half made, and refined the lowest. DFT tried 1 of its lowest paths, and a lower one may exist. Moves between sites are taken to be faster than the step.", "known_errors": ["Against 15 barriers of small molecules on Ru, Rh, Ir and NiAl, derived from measurements (three are those of functionals that match molecular beams, one of them RPBE), the mean absolute error was 0.41 eV (46% of the mean size) in rev-vdW-DF2, 0.50 (55%) in r²SCAN+rVV10, 0.35 (39%) in optB88-vdW and 0.16 (18%) in RPBE. On average rev-vdW-DF2 put the 7 from the gas 0.56 eV (77%) too low, the 5 splittings on the surface 0.29 eV (31%) too low and the 3 recombinations 0.28 eV (22%) too high. In rev-vdW-DF2, 29 differences between them of over 0.2 eV (0.87 on average) were 58% off, and 86% had the right sign. So rev-vdW-DF2 missed our pass mark (0.2 eV and 25%, with differences under 50% off and 85% right in sign). RPBE met it. Trends between faces are barely tested. No measured case had a halogen, a precursor or a large ligand, or was on Mo or a silicide.", "In all 26 whole reactions that were checked against tabulated enthalpies (of metal halides, carbonyls and RuO₄), all four methods put the way from the gaseous precursor to the film too far uphill, by a mean 1.6 to 1.9 eV a molecule (47% to 57% of the mean size). Their spread doesn't show this error, and how it's shared among the steps is unknown.", "That check is of clean faces. Among spectators only two values were checked, water's binding among O on Ru and CO's barrier to burning among O on Rh (with 0.44 of a layer, against the measured 0.5), and the mean absolute error was 0.18 eV (20% of the mean size) in rev-vdW-DF2, 0.33 (37%) in r²SCAN+rVV10, 0.18 (21%) in optB88-vdW and 0.27 (30%) in RPBE. These are too few for a pass.", "A lower arrangement may exist. A fragment that is no step's reactant has seldom had such a start.", "Of 161 random states and tops on covered faces, a search twice as long from another seed found one lower by over 0.1 eV for 29 (18%), by 1.12 eV at most, and only a higher one for 25. It found one for 1 of the 2 that had none.", "In 14 random cases with no spin in the narrower cells, VASP's r²SCAN+rVV10 gave the saddles' heights over their two ends within 0.008 eV of this program's on average (1.0% of their mean size), and 0.04 eV at worst."], "outcome": "The top is a saddle that was converged on DFT's forces, with a negative curvature along its mode. DFT relaxations from its two sides gave the structures before and after it. Those could stop at 0.05 eV/Å, so either may be a shelf and no true minimum.", "top_above_the_reactants_eV": {"covered": {"rev-vdW-DF2": 0.26, "r²SCAN+rVV10": 0.28, "optB88-vdW": 0.26, "RPBE": 0.22, "range": "0.06 eV, 24% of their mean size (0.02 eV without RPBE)"}, "clean": {"rev-vdW-DF2": 0.28, "r²SCAN+rVV10": 0.32, "optB88-vdW": 0.26, "RPBE": 0.27}}, "top_above_the_free_molecule_eV": {"covered": {"rev-vdW-DF2": -0.54, "optB88-vdW": -0.78, "RPBE": 1.14, "signs": "differ, but only by RPBE's"}, "clean": {"rev-vdW-DF2": -0.44, "r²SCAN+rVV10": -0.51, "optB88-vdW": -0.69, "RPBE": 0.86}}, "rise_of_the_top_from_the_clean_face_eV": {"rev-vdW-DF2": -0.1, "optB88-vdW": -0.09, "RPBE": 0.28, "range": "0.38 eV, 243% of their mean size (0.01 eV without RPBE)", "signs": "differ, but only by RPBE's"}, "rates": {"about": "By transition-state theory, at kT/h over the highest in free energy of the top and the two sides, with no tunnelling, diffusion or count of equivalent paths. Where two fragments meet, a constant is per site, and is to be multiplied by both coverages. The adsorbate's atoms vibrate harmonically on a rigid slab, with imaginary modes and those under 50 cm⁻¹ raised to that, which understates the entropy of what is loosely bound. They leave out the layer's own vibrations and the entropy of its arrangements. The products apart have no energy here, so no rise to them is counted.", "°C": [200, 300, 400], "forward": {"rev-vdW-DF2_zero_point_change_to_the_top_eV": -0.04, "rev-vdW-DF2_prefactor_over_the_top_at_300_°C_per_s": "5.6e+12", "log10_rate_constant_per_s": {"rev-vdW-DF2": [10.4, 10.8, 11.2], "r²SCAN+rVV10": [10.2, 10.7, 11.0], "optB88-vdW": [10.4, 10.8, 11.1], "RPBE": [10.9, 11.2, 11.5], "range": [0.7, 0.5, 0.5], "range_without_RPBE": [0.2, 0.1, 0.2]}}, "from_the_gas": {"about": "Of an ideal gas that is trapped at every collision, and then either leaves or takes this step, on 15 sites a nm².", "collisions_per_site_and_s_at_10_Pa": [4000.0, 3600.0, 3300.0], "log10_chance_per_collision": {"rev-vdW-DF2": [-0.2, -0.7, -1.3], "r²SCAN+rVV10": [0.0, 0.0, 0.0], "optB88-vdW": [0.0, 0.0, -0.1], "RPBE": [-17.6, -15.4, -13.9], "range": [17.6, 15.4, 13.9], "range_without_RPBE": [0.2, 0.7, 1.3]}}}, "in_rev-vdW-DF2": {"apart": {"CoH(PF3)4*": "Co to 1 Co; P to 1 Co; F to 1 Co; H to 2 Co"}, "along_the_path": {"before": {"eV_against_the_top_on_the_structures_mesh": -0.1, "parting_Co1–H18_Å": 1.63, "bonded": "no bond to the slab"}, "top": {"eV_against_the_top_on_the_structures_mesh": 0.0, "parting_Co1–H18_Å": 1.81, "bonded": "F to 1 Co; H to 1 Co"}, "after": {"eV_against_the_top_on_the_structures_mesh": -0.57, "parting_Co1–H18_Å": 3.63, "bonded": "Co to 1 Co; H to 3 Co"}}, "at_the_top": {"bonds_to_the_slab_Å": {"F5–Co(l)": [2.22], "H18–Co(l)": [1.64]}, "own_bonds_Å": {"Co1–P3": 2.09, "F2–P3": 1.6, "P3–F4": 1.58, "P3–F5": 1.63, "Co1–P7": 2.09, "F6–P7": 1.59, "P7–F8": 1.59, "P7–F9": 1.59, "Co1–P11": 2.08, "F10–P11": 1.59, "P11–F12": 1.6, "P11–F13": 1.58, "Co1–P15": 2.1, "F14–P15": 1.57, "P15–F16": 1.57, "P15–F17": 1.57, "Co1–H18": 1.81}, "bader_charge_e": -0.5, "bader_charges_e": {"Co1": 0.06, "F2": -0.79, "P3": 2.21, "F4": -0.82, "F5": -0.81, "F6": -0.82, "P7": 2.31, "F8": -0.79, "F9": -0.82, "F10": -0.81, "P11": 2.31, "F12": -0.82, "F13": -0.79, "F14": -0.78, "P15": 2.43, "F16": -0.79, "F17": -0.78}, "work_function_eV": {"the_layer_alone": 5.01, "with_it": 4.9}, "moment_of_the_cell_μB": {"the_layer_alone": 54.99, "with_it": 53.96}, "wavenumbers_cm-1": "85i 18 23 24 36 43 56 59 60 68 73 84 95 103 120 155 163 178 184 200 204 210 213 217 247 303 316 331 335 339 353 361 369 376 381 391 480 484 487 490 509 677 731 762 765 773 789 797 805 809 855 860 868 1256", "structure_Å": "Co1 0.00 0.00 5.33; F2 2.77 0.80 6.44; P3 1.94 0.74 5.08; F4 2.30 2.22 4.65; F5 3.14 -0.05 4.31; F6 -1.60 2.74 4.64; P7 -1.65 1.27 5.26; F8 -2.29 1.71 6.64; F9 -3.01 0.80 4.58; F10 -1.97 -2.47 4.94; P11 -0.50 -2.02 5.33; F12 0.28 -3.11 4.45; F13 -0.41 -2.83 6.69; F14 -1.11 -0.35 8.26; P15 0.15 0.09 7.43; F16 0.43 1.47 8.13; F17 1.22 -0.78 8.17; H18 -0.34 -0.37 3.59; Co(l) 2.85 -0.42 2.14; Co(l) 0.44 0.50 2.42"}}, "notes": ["CoH(PF3)4* is bound differently on the clean face (no bond to the slab), so the two faces' values are of unlike states.", "CoH(PF3)4* is taken as it lands from the gas, with no full bond from its Co to the slab. A form with one may be much lower, and may be the one in which it lands on another face.", "The clean face's top is no saddle.", "In RPBE the reactant lies above the free molecule at this structure, so barriers and rates from that state mean little there."], "doubts": ["Some of these results are doubtful; see the notes after them."], "notes_on_the_results": {"doubts": ["CoH(PF3)4* has a moment, but r²SCAN+rVV10 would make the whole slab a magnet. So that method ran without spin, and its energy includes rev-vdW-DF2's change with spin, of -6.34 eV.", "CoH(PF3)4* has a moment in RPBE that differs from rev-vdW-DF2's by over 2 μB, so that energy may include the slab's own magnetism.", "On PET-MAD 16 of 112 starts of CoH(PF3)4* broke up, so it may split as it lands. Its state is only the lowest that stayed whole.", "The top has a moment, but r²SCAN+rVV10 would make the whole slab a magnet. So that method ran without spin, and its energy includes rev-vdW-DF2's change with spin, of -6.30 eV.", "The layer alone has a moment, but r²SCAN+rVV10 would make the whole slab a magnet. So that method ran without spin, and its energy includes rev-vdW-DF2's change with spin, of -6.51 eV."]}, "run_times": ["a search for a fragment's layers with the learned potential PET-MAD (165 atoms): 9,446 s on 16 vCPUs (AMD EPYC).", "anneals by molecular dynamics, and relaxations with a learned potential, and not DFT (160 atoms): 124 s on one shared H100.", "relaxations with a learned potential, and not DFT (160 atoms): 2 s on one shared H100.", "rev-vdW-DF2 relaxation of a slab in our DFT code, 4 runs (160 atoms): 483 to 549 s each on 16 vCPUs (AMD EPYC).", "rev-vdW-DF2 single point on a slab in our DFT code, with a search for lower electronic states, 6 runs (160 to 178 atoms): 92 to 882 s each on 16 vCPUs (AMD EPYC, Intel Xeon).", "a search for a fragment's poses with the learned potential PET-MAD (178 atoms): 3,350 s on 16 vCPUs (AMD EPYC).", "a search for a step's saddles with the learned potential PET-MAD (178 atoms): 3,331 s on 16 vCPUs (AMD EPYC).", "rev-vdW-DF2 search for a saddle and its ends in our DFT code, with the learned potential PET-MAD choosing the steps (178 atoms): 3,271 s on 16 vCPUs (AMD EPYC).", "r²SCAN+rVV10 single point on a slab in our DFT code, with a search for lower electronic states, 2 runs (160 to 178 atoms): 489 to 490 s each on 16 vCPUs (AMD EPYC, Intel Xeon).", "optB88-vdW single point on a slab in our DFT code, with a search for lower electronic states, 2 runs (160 to 178 atoms): 1,364 to 2,169 s each on 16 vCPUs (AMD EPYC).", "RPBE single point on a slab in our DFT code, with a search for lower electronic states, 2 runs (160 to 178 atoms): 1,068 to 1,081 s each on 16 vCPUs (AMD EPYC, Intel Xeon).", "rev-vdW-DF2 force constants of an adsorbate by finite differences in our DFT code, 3 runs (178 atoms): 2,481 to 5,168 s each on 16 vCPUs (AMD EPYC, Intel Xeon)."]}